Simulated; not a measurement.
{"formula": "ZnGeAsP", "space_group": "Cc", "property": "point defect", "of": {"defect": "Sb on Ge's site"}, "method": {"name": "DD-RSH-CAM supercell at one k-point, with the atoms held where r²SCAN left them after a search in PBEsol, and corrected for its size", "program": "VASP 6.6.1, with our DFT code for the band gap and the permittivities, and pydefect 0.10.1 for the correction", "known_error": "Seventeen donors' levels were 0.19 eV from measured ones on average, but the six deeper than 0.1 eV were 0.4 off and the worst 1.7."}, "notes": ["Charges from +1 to −3 were calculated, in a supercell of 48 atoms whose images lie 10.3 Å apart. There, at one mean-value k-point, away from Γ, VASP relaxed 19 defect structures with PBEsol, and then, with r²SCAN, the best at each charge that the defect held. A relaxation stops, often at its first step in the second functional, once it is predicted to gain under 4 meV more in the first or 8 meV in the second, and that gain is counted. One that runs out of steps may have up to 50 meV left. The size correction (after Kumagai and Oba) uses a static permittivity of 13.3 to 13.7 by axis.", "Only the nearest neighbours are listed, so longer bonds may be left out.", "The remaining notes are on the crystal's structure and ground state.", "The gap in r²SCAN is typically 20 to 30% too narrow, by our tests."], "caution": "Some of these results are doubtful; see the notes after them.", "structure": {"cell": {"a": 7.87, "b": 7.863, "c": 6.72, "beta": 125.5}, "sites": [["Zn", "4a", 0, 0.1345, 0], ["Ge", "4a", 0.0136, 0.3798, 0.5001], ["As", "4a", 0.1341, 0.1245, 0.7501], ["P", "4a", 0.1317, 0.3781, 0.2505]], "relaxed_in": "r²SCAN", "starting_structure": "a calculated one from the Open Quantum Materials Database"}, "values": {"host_band_gap_eV": 1.69, "stable_charges": [1, 0, -1], "transition_levels": [{"charges": "+1/0", "above_valence_band_eV": 1.43, "below_conduction_band_eV": 0.25}, {"charges": "0/-1", "above_valence_band_eV": 1.57, "below_conduction_band_eV": 0.11}]}, "ground_state": {"method": "r²SCAN", "program": "our DFT code", "energy_above_hull_meV_per_atom": 3, "magnetic_order": "none"}, "notes_on_the_results": {"notes": ["VASP then ran DD-RSH-CAM on three of the defect's structures and on the perfect cell, with the atoms held. Those are the states that were stable in r²SCAN or might become so, and the hybrid hasn't tested any other charge. The valence-band top is the perfect cell's highest level, moved by r²SCAN's step from its k-point to the true top, and the gap of 1.7 eV is DD-RSH-CAM's by our DFT code. DD-RSH-CAM's share of exact exchange falls from 100% at short range to 8% at long range, which is the inverse of the crystal's electronic permittivity, and is half way between at 0.4 Å.", "As the Fermi level rises through the gap, the defect's charge goes from +1 to 0, then −1. (+1/0) lies 1.43 eV above the valence-band top and 0.25 eV below the conduction-band bottom. (0/−1) lies 1.57 eV above the valence-band top and 0.11 eV below the conduction-band bottom.", "Counting from the valence-band top, the study from r²SCAN's energies, in HSE06's gap of 1.6 eV, has (+1/0) at 1.24 eV; (0/−1) at 1.52 eV. That puts (+1/0) 0.37 eV and (0/−1) 0.09 eV below HSE06's conduction-band bottom.", "At a charge of +1, it has 2 P at 2.50 Å and 2 As at 2.59 Å, where Ge had 2 P at 2.34 Å and 2 As at 2.43 Å. At a charge of 0, with one unpaired electron and 75% of the atoms' spin on one As, two P and one Sb, it has 2 P at 2.55 to 2.59 Å and 2 As at 2.64 Å, where Ge had 2 P at 2.34 Å and 2 As at 2.43 Å. At a charge of −1, it has 2 P at 2.55 to 2.58 Å and 2 As at 2.62 to 2.94 Å, where Ge had 2 P at 2.34 Å and 2 As at 2.43 Å, and lies 0.8 Å off the site.", "The charge 0 is stable by only 0.07 eV, which is within this method's error, so it may not be stable at all. The level (0/−1) lies so near the conduction-band bottom that the charge −1 may not be stable."]}, "run_times": {"this_property": ["Our DFT code, r²SCAN DFPT permittivity and Born charges with their ground state (8 atoms, 128 k-points, 432-point k-mesh for the density and further k-points of its own for the field's response): 69 s on 16 vCPUs (AMD EPYC).", "Our DFT code, RPA@r²SCAN dielectric matrix at one q-point with its ground state (8 atoms, 4 k-points, 706 empty bands, 150 eV screening cutoff): 11 s on 16 vCPUs (AMD EPYC).", "Our DFT code, DD-RSH-CAM single point (8 atoms, 100 k-points): 56 s on 16 vCPUs (AMD EPYC).", "Our DFT code, DD-RSH-CAM's screened stand-in single point with band energies (8 atoms, 100 k-points, bands at 3 k-points): 81 s on 16 vCPUs (AMD EPYC).", "Our DFT code, r²SCAN single point (8 atoms, 60 k-points): 8 s on 4 vCPUs (AMD EPYC).", "Our DFT code, HSE06 single point with band energies (8 atoms, 100 k-points, bands at 3 k-points): 98 s on 16 vCPUs (AMD EPYC).", "Our DFT code, r²SCAN single point with band energies (8 atoms, 128 k-points, bands at 4 k-points): 13 s on 4 vCPUs (AMD EPYC).", "Our DFT code, r²SCAN DFPT Γ-point phonons, permittivity and Born charges with their ground state (8 atoms, 128 k-points, 432-point k-mesh for the density and further k-points of its own for the field's response): 1.7 min on 16 vCPUs (AMD EPYC).", "pydefect, finite-size charge corrections, 26 runs: 2 to 4 s each on 4 vCPUs, summing to 68 s.", "Its runs, timed or not, include those on the perfect crystal, and the semilocal search for the defect's structures."]}}